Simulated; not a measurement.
{"formula": "Rb2SiTe2S", "space_group": "P-1", "property": "relaxed structure and formation energy", "method": {"name": "r²SCAN+rVV10", "program": "dft"}, "notes": ["The values with spin–orbit coupling rest on a further run, with no atom moved. All the others leave it out.", "The hull is built from a list of measured and predicted phases of these elements, in the same method. Most of those were relaxed by a learned potential and then loosely by DFT, which in a few left the potential's cell as it was.", "A label such as Rb1 counts that element's sites, in the structure's order.", "The formation energy is relative to bcc Rb, diamond Si, trigonal Te and orthorhombic S₈.", "Our list of phases has no other structure of this formula, so none was compared.", "The gap in r²SCAN+rVV10 is typically 20 to 30% too narrow, by our tests.", "With spin–orbit coupling a gap in r²SCAN+rVV10 is usually too narrow, so it needn't be nearer the real one than the gap without."], "values": {"formation_energy_eV_per_atom": -0.97, "energy_above_hull_meV_per_atom": 10, "cohesive_energy_eV_per_atom": 3.4, "band_gap_eV": 2.19, "gap_is_direct": true, "least_direct_gap_eV": 2.19, "density_g_per_cm3": 3.62, "volume_Å3_per_atom": 37.15, "magnetic_order": "none", "formation_energy_with_spin_orbit_eV_per_atom": -0.966, "band_gap_with_spin_orbit_eV": 2.09, "least_direct_gap_with_spin_orbit_eV": 2.09, "dimensions_of_bonding": 3, "is_polar": false, "nearest_neighbours_Å": {"Si–S": 2.2, "Si–Te": 2.45, "Rb–S": 3.57}, "neighbours": {"Rb1": "1 S at 3.64 Å and 5 Te at 3.66 to 3.70 Å", "Rb2": "2 S at 3.57 and 3.77 Å and 5 Te at 3.60 to 3.70 Å", "Si": "2 S at 2.20 and 2.21 Å (95° apart) and 2 Te at 2.45 and 2.46 Å [SiS₂Te₂ tetrahedron, angles 95 to 116°]", "Te1": "1 Si at 2.45 Å and 5 Rb (2 at 3.66, 1 at 3.68 and 2 at 3.70 Å)", "Te2": "1 Si at 2.46 Å and 5 Rb at 3.60 to 3.69 Å", "S": "2 Si at 2.20 and 2.21 Å (85° apart) and 3 Rb (1 at 3.57, 1 at 3.64 and 1 at 3.77 Å)"}, "shortest_distances_of_other_pairs_Å": {"Si–Si": 2.98}, "lowest_mixture_of_other_formulas": [{"formula": "Rb3SiTe3", "space_group": "C2/m", "share_of_atoms": 0.467, "formation_energy_eV_per_atom": -0.982, "structure_is_by_analogy": true}, {"formula": "Rb2Si2S5", "space_group": "C2/c", "share_of_atoms": 0.3, "formation_energy_eV_per_atom": -1.181, "structure_is_by_analogy": true}, {"formula": "Rb2SiTe4", "space_group": "P2_1/c", "share_of_atoms": 0.233, "formation_energy_eV_per_atom": -0.715, "structure_is_by_analogy": true}], "energy_above_that_mixture_meV_per_atom": 10}, "structure": {"cell": {"a": 7.288, "b": 8.01, "c": 9.328, "alpha": 85.47, "beta": 63.93, "gamma": 66.58}, "sites": [["Rb", "2i", 0.1388, 0.0939, 0.1786], ["Rb", "2i", 0.258, 0.3168, 0.6548], ["Si", "2i", 0.4457, 0.4557, 0.168], ["Te", "2i", 0.2084, 0.6933, 0.3993], ["Te", "2i", 0.4093, 0.8605, 0.77], ["S", "2i", 0.2819, 0.4762, 1.0134]], "relaxed_in": "r²SCAN+rVV10", "before_relaxation": {"source": "a calculated one from the Open Quantum Materials Database", "space_group": "P-1", "cell": {"a": 7.417, "b": 8.284, "c": 9.463, "alpha": 86.38, "beta": 67.16, "gamma": 65.07}, "sites": [["Rb", "2i", 0.1379, 0.0845, 0.1799], ["Rb", "2i", 0.2958, 0.3114, 0.6342], ["Si", "2i", 0.442, 0.455, 0.1617], ["Te", "2i", 0.1947, 0.6857, 0.3894], ["Te", "2i", 0.4081, 0.8587, 0.7776], ["S", "2i", 0.2939, 0.4777, 0.9945]]}}, "notes_on_the_results": {"notes": ["DFT reaches this structure both by itself and after a learned potential has taken the relaxation's first steps. No distortion of lower symmetry was looked for, except any that an order of spins or orbitals brings, so the crystal may be unstable against one.", "Through its 2 Te and 2 S, Si shares an edge with 1 Si. That count leaves out Rb.", "No moments survive from a start with parallel spins.", "The band gap is direct, at the zone-boundary point k = (0, 0.5, 0). Here k is in the reciprocal axes of the conventional cell."], "on_the_method": {"known_error": "On compounds with a large volume per atom in our tests, it missed measured formation enthalpies by 0.06 eV per atom and volumes by 1.7% on average. Its competing phases and elements may have used any of our builds. Put on one zero, their energies agreed within 0.13 meV per atom in nine of ten, but about one magnetic run in fifty ended in another state."}}, "run_times": {"relaxation_and_ground_state": ["The learned potential PET-MAD, first guess at the structure, which DFT may not use (12 atoms): 23 s on 4 vCPUs (Intel Xeon).", "r²SCAN+rVV10 single point, 2 runs (12 atoms, spin-polarised): 6 s (24 k-points) and 8 s (3×3×3 k-mesh) on 16 vCPUs (AMD EPYC).", "r²SCAN+rVV10 single point (12 atoms, 18 k-points): 22 s on 4 vCPUs (Intel Xeon).", "r²SCAN+rVV10 relaxation, 3 runs (12 atoms): from 9 s (100 k-points, 2 steps) to 18 s (24 k-points, 9 steps) on 16 vCPUs, summing to 40 s.", "r²SCAN+rVV10 single point with band energies, 2 runs (12 atoms, 24 k-points): 11 s (bands at 24 k-points) and 13 s (bands at 93 k-points) on 16 vCPUs (Intel Xeon).", "r²SCAN+rVV10+SOC single point with band energies, 2 runs (12 atoms, 18 k-points): 14 s (with a search for the band edges over many further k-points) and 15 s (bands at 13 k-points) on 16 vCPUs (AMD EPYC).", "Together these used 32 vCPU-minutes."]}}